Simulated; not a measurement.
{"formula": "BaAlF6", "space_group": "Fm-3m", "property": "phonon spectrum", "method": {"name": "harmonic phonons by finite displacements in r²SCAN", "program": "Our DFT code for the forces and phonopy 4.13 for the interpolation, with our own scripts for the force constants and sums", "known_error": "In our tests of r²SCAN, 11 of 136 crystals with a measured structure had an imaginary mode, and in 7 crystals whose lowest mode was at 20i to 73i cm⁻¹, VASP's lay within 9 cm⁻¹ of it."}, "notes": ["The force constants are from frozen waves at 4 distinct wavevectors, on a superlattice that is at least 12 Å across. The softest waves were calculated again with more k-points.", "Its magnetic state has less symmetry than its space group, as has any distortion that comes with it, which can split modes, and where it makes two kinds of one named point, the softer is listed.", "The electrons are smeared by 0.15 eV, which weakens any anomaly that comes from the Fermi surface.", "The zone's boundary is listed only where a wave doubles the cell.", "The k-points can move a metal's low modes far: in our tests a denser mesh raised one by half in one metal, and made a large imaginary one real in another.", "The spectrum is that of this magnetic state, and weak moments that the real metal lacks could hide an instability.", "The dispersion's lines are in the reciprocal axes of the conventional cell, and run from Γ up to the wave that doubles the primitive cell. A point with * is interpolated, which is least sure for the lowest branches, and can make a real mode imaginary. The moments make some equivalent directions unlike. Each line is only one of those, and its indices don't say which.", "A negative frequency is an imaginary one.", "The remaining notes are on the crystal's structure and ground state.", "By the formula's charges, its anions' p bands have holes, which r²SCAN tends to spread too far. A real crystal would probably trap those, on single anions or between two, and so have a wider gap.", "r²SCAN can choose the wrong magnetic order, or give one to a crystal that really has none."], "caution": "Some of these results are doubtful; see the notes after them.", "values": {"has_imaginary_modes": true, "most_imaginary_frequency_cm-1": -22, "most_imaginary_at": "Γ", "highest_frequency_cm-1": 600, "optical_frequencies_at_gamma_cm-1": [-22, -22, -21, 123, 123, 123, 126, 127, 127, 247, 247, 248, 261, 261, 261, 418, 418, 567, 580, 581, 581], "frequencies_at_zone_boundary_cm-1": {"X": [-21, 24, 24, 35, 35, 50, 116, 122, 124, 125, 126, 126, 242, 244, 244, 252, 252, 263, 413, 448, 531, 581, 582, 582], "L": [-16, 7, 10, 82, 82, 90, 97, 98, 122, 122, 123, 129, 246, 246, 255, 255, 258, 265, 404, 405, 521, 585, 585, 599]}, "dispersion_cm-1": {"(ζ, 0, 0)": {"ζ = 0": [-22, -22, -21, 0, 0, 0, 123, 123, 123, 126, 127, 127, 247, 247, 248, 261, 261, 261, 418, 418, 567, 580, 581, 581], "ζ = 1/4*": [-21, -19, -19, -4, -4, 55, 119, 123, 123, 125, 127, 127, 247, 247, 250, 260, 260, 261, 415, 417, 556, 581, 581, 589], "ζ = 1/2*": [-21, -7, -7, 15, 15, 89, 109, 121, 123, 123, 127, 127, 246, 246, 252, 256, 257, 262, 415, 417, 542, 581, 581, 592], "ζ = 3/4*": [-21, 18, 19, 30, 30, 71, 117, 119, 123, 123, 126, 127, 244, 244, 247, 253, 254, 263, 413, 435, 534, 581, 581, 587], "ζ = 1": [-21, 24, 24, 35, 35, 50, 116, 122, 124, 125, 126, 126, 242, 244, 244, 252, 252, 263, 413, 448, 531, 581, 582, 582]}, "(ζ, ζ, 0)": {"ζ = 0": [-22, -22, -21, 0, 0, 0, 123, 123, 123, 126, 127, 127, 247, 247, 248, 261, 261, 261, 418, 418, 567, 580, 581, 581], "ζ = 1/4*": [-19, -17, -15, -4, 50, 58, 116, 121, 123, 124, 127, 128, 246, 247, 253, 259, 259, 260, 412, 415, 547, 581, 583, 592], "ζ = 1/2*": [3, 6, 16, 21, 84, 89, 98, 114, 121, 123, 127, 130, 245, 246, 256, 256, 258, 259, 406, 419, 527, 581, 585, 596], "ζ = 3/4*": [-15, 28, 30, 42, 55, 64, 115, 119, 119, 124, 126, 128, 243, 244, 250, 253, 254, 260, 409, 438, 524, 582, 584, 589], "ζ = 1": [-21, 24, 24, 35, 35, 50, 116, 122, 124, 125, 126, 126, 242, 244, 244, 252, 252, 263, 413, 448, 531, 581, 582, 582]}, "(ζ, ζ, ζ)": {"ζ = 0": [-22, -22, -21, 0, 0, 0, 123, 123, 123, 126, 127, 127, 247, 247, 248, 261, 261, 261, 418, 418, 567, 580, 581, 581], "ζ = 1/8*": [-21, -20, -19, 25, 25, 33, 121, 121, 123, 125, 126, 127, 247, 247, 249, 260, 260, 261, 416, 416, 557, 581, 582, 587], "ζ = 1/4*": [-19, -15, -14, 49, 49, 62, 116, 116, 123, 124, 124, 128, 246, 247, 255, 258, 258, 260, 411, 411, 541, 583, 583, 594], "ζ = 3/8*": [-17, -5, 3, 70, 70, 82, 106, 106, 122, 122, 123, 129, 246, 246, 256, 256, 259, 262, 406, 407, 527, 585, 585, 598], "ζ = 1/2": [-16, 7, 10, 82, 82, 90, 97, 98, 122, 122, 123, 129, 246, 246, 255, 255, 258, 265, 404, 405, 521, 585, 585, 599]}}, "density_of_states": {"bin_width_cm-1": 40, "percent_of_modes": [10, 7, 11, 17, 0, 0, 25, 0, 0, 0, 8, 0, 0, 4, 13], "percent_imaginary": 5.4}, "mean_frequency_cm-1": null, "zero_point_energy_meV_per_atom": null, "vibrational_entropy_J_per_K_mol_atoms": null, "isochoric_heat_capacity_J_per_K_mol_atoms": null}, "structure": {"cell": {"a": 8.781}, "sites": [["Ba", "4a", 0, 0, 0], ["Al", "4b", 0.5, 0.5, 0.5], ["F", "24e", 0.2957, 0, 0]], "relaxed_in": "r²SCAN", "starting_structure": "a calculated one from the Alexandria database"}, "ground_state": {"method": "r²SCAN", "program": "our DFT code", "energy_above_hull_meV_per_atom": 193, "magnetic_order": "antiferromagnetic", "kind_of_order_is_decided_in_this_method": false}, "notes_on_the_results": {"notes": ["Those differ slightly, which adds to the error of any difference between the runs, and can by itself fail a check.", "There are imaginary modes at 4 of the 4 wavevectors that were calculated. The lowest calculated mode is 22i cm⁻¹ at Γ. It has 100% of its kinetic energy on F. F moves furthest. So in r²SCAN the crystal would distort at 0 K, but that functional can invent such a mode in a magnetic metal. In our test it gave a stable ferromagnet (hcp Co) a mode of about 250i cm⁻¹ in two codes, where PBEsol has a real one at 266 cm⁻¹.", "The sums over the modes don't count as values, since they need every mode to be real. With every imaginary mode, which is 5.4% of all, taken as a real one of the same size, the sums over the zone give a mean frequency of 232 cm⁻¹, a zero-point energy of 43.2 meV per atom, and at 298 K an entropy of 35.9 and a heat capacity of 21.6 J/(K·mol of atoms). The lowest gap in the spectrum runs from 90 to 97 cm⁻¹.", "It's calculated as a metal, without LO–TO splitting, so if the real crystal has a gap, the top of each band of modes may be too low.", "The forces are those of its calculated antiferromagnetic order at 0 K.", "The remaining notes are on the crystal's structure and ground state.", "Another structure of this formula, one from Alexandria in space group R-3m, lies 111 meV per atom below the crystal.", "The magnetic order is undecided, since the lowest states are too close to rank with confidence."]}, "run_times": {"this_property": ["Our DFT code, r²SCAN single point, 55 runs (spin-polarised): from 15 s (16 atoms, 256 k-points) to 8.6 min (32 atoms, 432 k-points) on 16 vCPUs, summing to 2.6 h.", "Our DFT code, r²SCAN single point, with its SCF unconverged (32 atoms, 432 k-points, spin-polarised): 98 min on 16 vCPUs (Intel Xeon).", "Our DFT code, r²SCAN single point (32 atoms, 432 k-points, spin-polarised): 38 min on 16 vCPUs (Intel Xeon).", "phonopy, phonon spectrum and thermal properties from given force constants (8 atoms): 2 s on 4 vCPUs (AMD EPYC).", "phonopy, phonon density of states from given force constants (8 atoms): 1 s on 4 vCPUs (AMD EPYC).", "phonopy, phonon dispersion from given force constants (8 atoms): 1 s on 4 vCPUs (AMD EPYC).", "Together these used 77 vCPU-hours."]}}